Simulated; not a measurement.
{"formula": "Cs2SrP2O7", "space_group": "C2/c", "property": "spin–orbit splittings at the band edges", "method": {"name": "r²SCAN with spin–orbit coupling", "program": "dft", "known_error": "In our tests on 11 semiconductors with no atom heavier than tellurium, r²SCAN's split-off energies were typically 5% under the measured ones (in Carrier and Wei, arXiv:cond-mat/0403409), while its gaps are usually too narrow, and its spin splittings have had only one test against measurement (Sakano et al., arXiv:1205.3005)."}, "notes": ["The bands, and so the gap, were made self-consistent with spin–orbit coupling, with no atom moved.", "The crystal has an inversion, which with time reversal keeps every level twofold, so no band's spins are split.", "The remaining notes are on the crystal's structure and ground state.", "The gap in r²SCAN is typically 20 to 30% too narrow, by our tests."], "structure": {"cell": {"a": 10.58, "b": 6.079, "c": 13.522, "beta": 106.37}, "sites": [["Cs", "8f", 0.144, 0.2737, 0.6666], ["Sr", "4c", 0.25, 0.25, 0], ["P", "8f", 0.0351, 0.232, 0.3676], ["O", "4e", 0, 0.3278, 0.25], ["O", "8f", 0.0975, 0.2096, 0.1099], ["O", "8f", 0.1059, 0.0132, 0.3699], ["O", "8f", 0.1208, 0.4145, 0.4281]], "relaxed_in": "r²SCAN", "starting_structure": "a measured one from the Crystallography Open Database"}, "values": {"r²SCAN_gap_without_the_coupling_eV": 5.73, "r²SCAN_gap_with_the_coupling_eV": 5.73, "valence_top_at": "Γ", "conduction_bottom_at": "Γ", "valence_spin_splitting_meV": 0, "valence_spin_splitting_coefficient_α_eV_Å": 0, "conduction_spin_splitting_meV": 0, "conduction_spin_splitting_coefficient_α_eV_Å": 0}, "ground_state": {"method": "r²SCAN", "program": "dft", "energy_above_hull_meV_per_atom": 0, "magnetic_order": "none"}, "notes_on_the_results": {"notes": ["Without the coupling, neither edge is a threefold level that lies clear of the other bands, so no split-off energy is given."]}, "run_times": {"this_property": ["r²SCAN+SOC single point with band energies (24 atoms, 30 k-points, with a search for the band edges over many further k-points): 33 s on 16 vCPUs (AMD EPYC)."]}}